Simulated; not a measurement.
{"formula": "Ta4GaP", "space_group": "P4/mcc", "property": "orbital make-up of the electronic states", "method": {"name": "r²SCAN, with Löwdin's projections of the states", "program": "our DFT code", "known_error": "In our tests on 61 crystals, our DFT code and VASP agreed within 0.05 eV on a centre and 1 point on a share nine times in ten, but another choice of orbitals often changes a share by 10 to 60% of itself, and typically moves a centre by 0.1 eV, or by 0.3 for an early metal's d and 0.7 for a metal's p."}, "notes": ["Our DFT code projects the states on free atoms' orbitals, made orthogonal by Löwdin's method, and our own script averages over energy, so counts and shares are approximate.", "A shell's centre is the mean energy of the middle 80% of its filled states, over all its element's atoms, and its marks are the means around their 10% and 90% points. Its count includes its share of the bonds, so a formally empty shell has one too.", "Energies are from the Fermi level, and states are counted down to −17 eV. A shell may have gaps between its marks, so its centre is a mean and needn't be a level. Weight in a distant band can pull a mark far out, and the centre too.", "Densities of states are of both spins, and are converged to about 5%, except beside narrow peaks and in dips. Those at the Fermi level are averaged over about 0.1 eV, so beside a steep edge they take in its tail.", "The rest of the states lies in shells that aren't named, such as most elements' outer s, or in no orbital, as between the atoms. Most metals' empty p shells aren't projected on, so their neighbours' counts and shares take in part of that weight.", "These states are calculated without spin–orbit coupling, which would split Ta 5d."], "structure": {"cell": {"a": 6.138, "c": 5.121}, "sites": [["Ta", "8m", 0.1732, 0.3487, 0], ["Ga", "2a", 0, 0, 0.25], ["P", "2c", 0.5, 0.5, 0.25]], "relaxed_in": "r²SCAN", "starting_structure": "a calculated one from the Alexandria database"}, "values": {"filled_shells": {"Ta 5d": {"electrons_per_atom": 4.1, "centre_eV": -2.59, "lower_mark_eV": -6.3, "upper_mark_eV": -0.7}, "Ga 4s": {"electrons_per_atom": 1.0, "centre_eV": -7.84, "lower_mark_eV": -10.0, "upper_mark_eV": -3.5}, "Ga 4p": {"electrons_per_atom": 2.5, "centre_eV": -3.75, "lower_mark_eV": -7.8, "upper_mark_eV": -1.6}, "P 3p": {"electrons_per_atom": 3.4, "centre_eV": -5.96, "lower_mark_eV": -8.9, "upper_mark_eV": -2.9}}, "states_at_the_fermi_level_per_eV_per_atom": 0.48, "mean_states_per_eV_per_atom_in_ranges_from_the_fermi_level": {"−1.5 to 0 eV": 0.48, "−0.3 to 0 eV": 0.47, "0 to 0.3 eV": 0.53, "0 to 1.5 eV": 0.55}, "shares_at_the_fermi_level_percent": {"Ta 5d": 85, "Ga 4p": 3, "P 3p": 2, "the rest": 10}, "states_at_the_fermi_level_per_eV_per_atom_of_its_element": {"Ta 5d": 0.61, "Ga 4s": 0.006, "Ga 4p": 0.08, "P 3p": 0.045}}, "ground_state": {"method": "r²SCAN", "program": "our DFT code", "energy_above_hull_meV_per_atom": 50, "magnetic_order": "none"}, "notes_on_the_results": {"notes": ["Within 1.5 eV of the Fermi level the density of states, per eV and atom and averaged over about 0.1 eV, is highest (0.72) at +0.95 eV. Within 1.5 eV of the Fermi level it is lowest (0.39) at +0.35 eV.", "The remaining notes are on the crystal's structure and ground state.", "Spin–orbit coupling takes the ground state's density of states at the Fermi level from 0.48 to 0.37 per eV per atom."]}, "run_times": {"this_property": ["Our DFT code, r²SCAN single point with density of states (12 atoms, 252 k-points, 1,573-point k-mesh for the density of states): 18 s on 16 vCPUs (AMD EPYC)."]}}